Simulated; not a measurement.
{"formula": "Mn2O(PO4)", "space_group": "Pnnm", "property": "a calculation that gave no result", "of": {"calculation": "magnetocrystalline anisotropy", "settings": {"functional": "r2SCAN", "self-consistent": false}}, "method": {"name": "magnetocrystalline anisotropy, for the crystal as relaxed in r²SCAN+U (U = 1.7 eV on Mn)", "program": "dft"}, "notes": ["The remaining notes are on the crystal's structure and ground state.", "In our tests on oxides, the gap in r²SCAN with a U missed measured ones by 0.5 eV on average, and was about as often too wide as too narrow.", "r²SCAN+U can choose the wrong magnetic order, or give one to a crystal that really has none."], "caution": "The crystal's structure or ground state is in some doubt; see the notes after the results.", "structure": {"cell": {"a": 8.427, "b": 8.463, "c": 5.886}, "sites": [["Mn", "4e", 0, 0, 0.2374], ["Mn", "4g", 0.3525, 0.1302, 0], ["P", "4g", 0.2714, 0.755, 0], ["O", "4g", 0.1192, 0.0818, 0], ["O", "4g", 0.3686, 0.593, 0], ["O", "4g", 0.3988, 0.8845, 0], ["O", "8h", 0.1679, 0.7669, 0.2124]], "relaxed_in": "r²SCAN+U (U = 1.7 eV on Mn)", "starting_structure": "a calculated one from the Alexandria database"}, "ground_state": {"method": "r²SCAN+U", "program": "dft", "energy_above_hull_meV_per_atom": 6, "magnetic_order": "antiferromagnetic", "kind_of_order_is_decided_in_this_method": false}, "notes_on_the_results": {"notes": ["The anisotropy is not settled, since the spins' response to spin–orbit coupling comes out unstable. An unstable response may be the method's fault, or the calculated collinear order may be no minimum.", "The remaining notes are on the crystal's structure and ground state.", "In its magnetic order, a distortion shifts atoms by up to 0.04 Å, which is averaged out in the structure that is given."]}, "run_times": {"this_calculation": ["r²SCAN single point with force-theorem magnetic anisotropy, stopped by an error, 3 runs (32 atoms, 54 k-points, spin-polarised): 1.8 to 4.8 min each on 16 vCPUs, summing to 11 min."]}}